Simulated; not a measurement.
{"formula": "PtAl4Si", "space_group": "P4/mmm", "property": "relaxed structure and formation energy", "method": {"name": "r²SCAN", "program": "dft", "known_error": "On alloys and other crystals with few anions or none in our tests, it missed measured formation enthalpies by 0.05 eV per atom and volumes by 1.5% on average. Its competing phases and elements may have used any of our builds. Put on one zero, their energies agreed within 0.13 meV per atom in nine of ten, but about one magnetic run in fifty ended in another state."}, "notes": ["A learned potential took the relaxation's first steps, and DFT finished it. No distortion of lower symmetry was looked for, except any that an order of spins or orbitals brings, so the crystal may be unstable against one.", "The values with spin–orbit coupling rest on a further run, with no atom moved. All the others leave it out.", "The hull is built from a list of measured and predicted phases of these elements, in the same method. Most of those were relaxed by a learned potential and then loosely by DFT, which in a few left the potential's cell as it was.", "In our tests the cohesive energies of 22 transition metals missed by 0.4 eV per atom on average, and a compound carries its elements' errors in proportion.", "The states at the Fermi level are averaged over about 0.1 eV.", "The formation energy is relative to fcc Pt, fcc Al and diamond Si.", "Our list of phases has no other structure of this formula, so none was compared."], "structure": {"cell": {"a": 4.248, "c": 5.775}, "sites": [["Pt", "1a", 0, 0, 0], ["Al", "4i", 0, 0.5, 0.2391], ["Si", "1d", 0.5, 0.5, 0.5]], "relaxed_in": "r²SCAN", "before_relaxation": {"source": "a guess, made by putting other elements into another crystal's structure, and relaxing or resizing it with learned potentials", "space_group": "P4/mmm", "cell": {"a": 4.237, "c": 5.792}, "sites": [["Pt", "1a", 0, 0, 0], ["Al", "4i", 0, 0.5, 0.243], ["Si", "1d", 0.5, 0.5, 0.5]]}}, "values": {"formation_energy_eV_per_atom": -0.503, "energy_above_hull_meV_per_atom": 0, "cohesive_energy_eV_per_atom": 4.62, "band_gap_eV": 0.0, "states_at_fermi_level_per_eV_per_atom": 0.24, "unenhanced_sommerfeld_coefficient_mJ_per_K2_per_mol_of_atoms": 0.57, "density_g_per_cm3": 5.27, "volume_Å3_per_atom": 17.37, "magnetic_order": "none", "formation_energy_with_spin_orbit_eV_per_atom": -0.505, "band_gap_with_spin_orbit_eV": 0.0, "states_at_fermi_level_with_spin_orbit_per_eV_per_atom": 0.24, "dimensions_of_bonding": 3, "is_polar": false, "nearest_neighbours_Å": {"Pt–Al": 2.53, "Al–Si": 2.6}, "neighbours": {"Pt": "8 Al at 2.53 Å [cube]", "Al": "2 Pt at 2.53 Å, 2 Si at 2.60 Å and 6 Al (1 at 2.76, 4 at 3.00 and 1 at 3.01 Å)", "Si": "8 Al at 2.60 Å [cube]"}, "lowest_mixture_of_other_formulas": [{"formula": "Pt8Al21", "space_group": "I4_1/a", "share_of_atoms": 0.604, "formation_energy_eV_per_atom": -0.809, "structure_is_from": "the Materials Project"}, {"formula": "Al", "share_of_atoms": 0.229}, {"formula": "Si", "share_of_atoms": 0.167}], "energy_above_that_mixture_meV_per_atom": -14}, "notes_on_the_results": {"notes": ["The relaxed crystal is itself among the listed phases, one built by analogy with a form of PtCuAl₄.", "No moments survive from a start with parallel spins."]}, "run_times": {"relaxation_and_ground_state": ["The learned potential PET-MAD, first guess at the structure, which DFT may not use (6 atoms): 16 s on 4 vCPUs (AMD EPYC).", "r²SCAN single point, 4 runs (6 atoms): from 4 s (294 k-points, light settings) to 7 s (864 k-points) on 4 vCPUs (AMD EPYC), summing to 24 s.", "r²SCAN relaxation (6 atoms, 392 k-points, 5 steps): 8 s on 4 vCPUs (AMD EPYC).", "r²SCAN relaxation (6 atoms, 864 k-points, 6 steps): 7 s on 16 vCPUs (AMD EPYC).", "r²SCAN single point with band energies (6 atoms, 567 k-points, bands at 207 k-points): 6 s on 4 vCPUs (AMD EPYC).", "r²SCAN single point with density of states (6 atoms, 245 k-points, 1,960-point k-mesh for the density of states): 8 s on 4 vCPUs (AMD EPYC).", "r²SCAN+SOC single point with density of states (6 atoms, 245 k-points, 1,960-point k-mesh for the density of states): 8 s on 16 vCPUs (AMD EPYC).", "Together these used 8.1 vCPU-minutes."]}}